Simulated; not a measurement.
{"formula": "BaSr2As2", "space_group": "P-3m1", "property": "lattice thermal conductivity", "of": {"temperature_K": 600}, "method": {"name": "the phonons' Boltzmann equation with three-phonon, four-phonon and isotope scattering, and wave-like tunnelling between branches, on forces from r²SCAN+rVV10", "program": "The DFT code, phono3py 4.13 and FourPhonon 1.3, with our own scripts for the force constants", "known_error": "In our test of r²SCAN near 300 K on 7 crystals with such strongly damped phonons, it was typically a factor of 1.4 from the measured value, and mostly too low."}, "notes": ["The crystal is taken as perfectly ordered, and any mixing of its elements on one kind of site, as in a solid solution, would usually lower the conductivity, and greatly if their masses differ widely.", "The conductivity is a mean over directions, for the perfect lattice as it is at 0 K, whether or not that survives to this temperature.", "The force constants were fitted to the forces in 114 randomly displaced supercells, with Born charges found by perturbation theory with r²SCAN.", "The strongest bonds set the cubic forces' share, which says little of a loosely held atom.", "The carriers' medians are weighted by the heat that each mode carries, and that of the free path needn't be the product of the other two. These medians follow whichever modes still carry the heat, so more scattering can raise them.", "Branches are counted from the lowest at each wavevector.", "The phonons' mesh has 2,475 wavevectors, and a listed mode's share of the heat is that of all its equivalent wavevectors together. The modes nearest Γ also stand for the longer waves that the mesh misses, so their shares, and those of the lowest frequencies, depend on the mesh.", "Tunnelling between branches is in the conductivity, and is left out of the shares of the heat and of the medians.", "The grains' walls are taken to scatter every phonon. The values by axis within one grain have the bulk crystal's tunnelling.", "Wavevectors q are in the reciprocal axes of the conventional cell.", "The remaining notes are on the crystal's structure and ground state.", "The gap in r²SCAN+rVV10 is typically 20 to 30% too narrow, by our tests."], "caution": "Some of these results are doubtful; see the notes after them.", "structure": {"cell": {"a": 5.116, "c": 7.905}, "sites": [["Ba", "1a", 0, 0, 0], ["Sr", "2d", "1/3", "2/3", 0.3496], ["As", "2d", "1/3", "2/3", 0.7591]], "relaxed_in": "r²SCAN+rVV10", "starting_structure": "a calculated one from the Alexandria database"}, "values": {"conductivity_W_per_m_K": 1.1, "conductivity_by_axis_W_per_m_K": {"a": 1.1, "b": 1.1, "c": 1.1}, "isotopically_pure_conductivity_W_per_m_K": 1.1, "conductivity_in_100_nm_grains_W_per_m_K": 0.91, "conductivity_by_axis_within_one_100_nm_grain_W_per_m_K": {"a": 0.89, "b": 0.89, "c": 0.95}, "frequency_below_which_heat_is_carried_in_100_nm_grains_cm-1": {"50%": 45, "90%": 130}, "percent_of_heat_by_the_lowest_three_branches_in_100_nm_grains": 67, "lattice_thermal_diffusivity_mm2_per_s": 0.95, "isochoric_heat_capacity_MJ_per_m3_K": 1.15, "heat_carriers": {"median_free_path_nm": 10, "median_speed_km_per_s": 2.2, "median_lifetime_ps": 4.3, "percent_of_heat_capacity_that_carries_half_the_heat": 1.5}, "frequency_below_which_heat_is_carried_cm-1": {"50%": 40, "90%": 109}, "percent_of_heat_by_frequency_cm-1": {"0 to 20": 22, "20 to 40": 28, "40 to 60": 22, "60 to 80": 10, "80 to 100": 7, "100 to 120": 2, "120 to 140": 2, "140 to 160": 3, "over 160": 4}, "percent_of_heat_by_branch": {"1": 21, "2": 30, "3": 22, "4": 7, "5": 4, "6": 2, "7 to 15": 15}, "modes_that_carry_the_most_heat": [{"branch": 2, "at": "q = (1/15, 0, 1/11)", "equivalent_wavevectors": 6, "frequency_cm-1": 15, "speed_km_per_s": 2.5, "lifetime_ps": 70, "percent_of_heat": 3.9}, {"branch": 3, "at": "q = (1/15, 0, 0)", "equivalent_wavevectors": 6, "frequency_cm-1": 19, "speed_km_per_s": 3.8, "lifetime_ps": 21, "percent_of_heat": 3.6}, {"branch": 1, "at": "q = (1/15, 0, 1/11)", "equivalent_wavevectors": 6, "frequency_cm-1": 11, "speed_km_per_s": 2.5, "lifetime_ps": 57, "percent_of_heat": 3.2}, {"branch": 3, "at": "q = (0, 1/15, 1/11)", "equivalent_wavevectors": 6, "frequency_cm-1": 26, "speed_km_per_s": 4.0, "lifetime_ps": 15, "percent_of_heat": 2.2}, {"branch": 2, "at": "q = (1/15, 0, 0)", "equivalent_wavevectors": 6, "frequency_cm-1": 12, "speed_km_per_s": 2.6, "lifetime_ps": 24, "percent_of_heat": 1.8}, {"branch": 1, "at": "q = (1/15, 0, 0)", "equivalent_wavevectors": 6, "frequency_cm-1": 10, "speed_km_per_s": 2.0, "lifetime_ps": 30, "percent_of_heat": 1.4}, {"branch": 2, "at": "q = (1/15, 1/15, 1/11)", "equivalent_wavevectors": 12, "frequency_cm-1": 20, "speed_km_per_s": 2.4, "lifetime_ps": 15, "percent_of_heat": 1.4}, {"branch": 2, "at": "q = (2/15, 1/15, 1/11)", "equivalent_wavevectors": 12, "frequency_cm-1": 32, "speed_km_per_s": 2.6, "lifetime_ps": 13, "percent_of_heat": 1.2}], "heat_capacity_weighted_anharmonic_linewidth_percent_of_frequency": 5.6, "cubic_forces_at_classical_thermal_displacements_percent_of_harmonic": 28, "four_phonon_percent_of_heat_carrying_phonons_scattering": 15, "tunnelling_percent_of_conductivity": 13}, "ground_state": {"method": "r²SCAN+rVV10", "program": "dft", "energy_above_hull_meV_per_atom": 2, "magnetic_order": "none"}, "notes_on_the_results": {"notes": ["The conductivity would be 17% higher without four-phonon scattering, and 1% lower in the relaxation-time approximation.", "Our own correction for the longest sound waves, which phono3py's mesh samples poorly, gives 8% of the conductivity.", "Tunnelling isn't calculated again for the mean values without four-phonon scattering, with one isotope of each element and in grains, but is held at 0.14 W/(m K).", "By the fitted force constants, the lowest optical mode at Γ is 71 cm⁻¹, moving the atoms mostly perpendicular to c, with 70% of its kinetic energy on Ba, 16% on Sr and 13% on As; and the lowest mode of the waves that double the cell, at L, is 39 cm⁻¹, with 47% of its kinetic energy on Sr, 28% on Ba and 25% on As. Under 40 cm⁻¹ the fit can be off by tens of cm⁻¹, and can hide a weak instability.", "At 600 K its phonons are strongly damped. Heat then also shifts their frequencies, which is left out, and can change the value by a third or more.", "A separate calculation of its harmonic spectrum, by frozen waves, found no imaginary mode at its own wavevectors."]}, "run_times": {"this_property": ["Drawing of randomly displaced supercells: 1 s on 4 vCPUs (Intel Xeon).", "r²SCAN+rVV10 single point, 52 runs (30 atoms): from 9 s (2×2×2 k-mesh) to 27 s (18 k-points) on 16 vCPUs (AMD EPYC), summing to 12 min.", "r²SCAN+rVV10 single point, 66 runs: from 15 s (20 atoms, 2×2×2 k-mesh) to 30 s (25 atoms, 8 k-points) on 4 vCPUs (AMD EPYC), summing to 24 min.", "r²SCAN DFPT permittivity and Born charges with their ground state (5 atoms, 108 k-points, further k-points of its own for the field's response): 32 s on 4 vCPUs (AMD EPYC).", "phono3py and FourPhonon, phonon Boltzmann transport with three-phonon scattering and randomly sampled four-phonon processes, after a fit of force constants to given forces (5 atoms, 2,475 three-phonon q-points): 2.4 min on 16 vCPUs (Intel Xeon).", "Together these used 5.6 vCPU-hours."]}}